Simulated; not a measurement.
{"formula": "Na2BaCeBr8", "space_group": "P2/m", "property": "effective masses", "method": {"name": "r²SCAN+rVV10 without spin–orbit coupling or phonons, as the bare bands' conductivity masses, averaged over each edge's carriers at 300 K", "program": "The DFT code and BoltzTraP2 26.3.1"}, "notes": ["A carrier's mass is the harmonic mean over directions.", "The distance to the next band is the least at one k-point, among the states within 0.1 eV of the edge.", "A density-of-states mass gives the effective density of states at 300 K, and can lie under the conductivity mass where a band isn't parabolic.", "Values are capped at 50 mₑ. A heavier mass is only rough, and the interpolation's noise can make it far too light.", "Coordinates of k are in the reciprocal axes of the conventional cell.", "The remaining notes are on the crystal's structure and ground state.", "r²SCAN leaves the 4f electron of trivalent Ce at the Fermi level, which can make an insulator a metal. A partly filled 4f shell has several states in r²SCAN, and a calculation can end in one that is up to 0.1 eV per atom above the lowest."], "caution": "Some of these results are doubtful; see the notes after them.", "values": {"electron_mass_mₑ": "over 50", "electron_masses_by_direction_mₑ": {"at 6° from a": "over 50", "at 6° from the normal to the ab plane": "over 50", "along b": "over 50"}, "electron_density_of_states_mass_mₑ": 31, "effective_density_of_conduction_states_at_300_K_per_cm3": 4.4e+21, "conduction_bottom_at": "zone-boundary point k = (0.5, 0, −0.5)", "distance_to_the_next_conduction_band_eV": 0.11, "hole_mass_mₑ": 1.5, "hole_masses_by_direction_mₑ": {"at 9° from [101]": 0.53, "at 9° from [10−1]": 6.3, "along b": "over 50"}, "hole_density_of_states_mass_mₑ": 3.9, "effective_density_of_valence_states_at_300_K_per_cm3": 1.9e+20, "valence_top_at": "zone-boundary point k = (0, 0.5, 0)", "distance_to_the_next_valence_band_eV": 0.4}, "structure": {"cell": {"a": 6.721, "b": 9.197, "c": 6.803, "beta": 90.79}, "sites": [["Na", "2i", 0, 0.2404, 0], ["Ba", "1g", 0.5, 0, 0.5], ["Ce", "1h", 0.5, 0.5, 0.5], ["Br", "2m", 0.2382, 0, 0.1261], ["Br", "2n", 0.2552, 0.5, 0.1674], ["Br", "4o", 0.2546, 0.2838, 0.6529]], "relaxed_in": "r²SCAN+rVV10", "starting_structure": "a calculated one from the Alexandria database"}, "ground_state": {"method": "r²SCAN+rVV10", "program": "dft", "energy_above_hull_meV_per_atom": 78, "magnetic_order": "none"}, "notes_on_the_results": {"notes": ["The conduction band comes within 0.02 eV of its bottom at the zone-boundary point k = (0, 0.5, 0) too.", "Electrons, whose edge lies at the zone-boundary point k = (0.5, 0, −0.5): 5000 mₑ at 6° from a, 7600 at 6° from the normal to the ab plane and 22000 along b, with a harmonic mean of 7900. Their band comes within 0.02 eV of that edge at the zone-boundary point k = (0, 0.5, 0), where the gap counts as direct. Their density-of-states mass, with all bands and valleys, is 31.4 mₑ. At the edge's own wavevector, the next band lies 0.16 eV higher. Among the states within 0.1 eV of the edge, that vertical distance falls to about 0.11 eV.", "Holes, whose edge lies at the zone-boundary point k = (0, 0.5, 0): 0.53 mₑ at 9° from [101], 6.34 at 9° from [10−1] and 13000 along b, with a harmonic mean of 1.47. Their density-of-states mass, with all bands and valleys, is 3.90 mₑ. At the edge's own wavevector, the next band lies 0.60 eV lower. Among the states within 0.1 eV of the edge, that vertical distance falls to about 0.40 eV.", "The gap of these bands, 0.33 eV, is well under HSE06's with spin–orbit coupling, 1.27, so their edges may be other states than the real ones, or have other shapes.", "The conduction band may be cerium's 4f, which r²SCAN misplaces.", "The remaining notes are on the crystal's structure and ground state.", "In r²SCAN+rVV10, a gap as narrow as this crystal's is often half the real one, or less.", "Its Ce comes out tetravalent, with no moment, which is doubtful in a compound without N, O, F or Cl: in our tests Ce was trivalent in all 30 such compounds that had a gap and a measured structure, though most of their formulas ask for that. So the real crystal, if it exists, may have moments on Ce, and then a narrower gap or none, whatever the method's usual error."], "on_the_method": {"known_error": "We have no test on bands as narrow as its electrons', whose masses depend strongly on the functional, and whose real carriers often hop as small polarons."}}, "run_times": {"this_property": ["r²SCAN+rVV10 single point with band energies, 5 runs (12 atoms, 60 k-points): from 13 s (bands at 48 k-points) to 51 s (bands at 320 k-points) on 16 vCPUs (Intel Xeon), summing to 2.5 min.", "r²SCAN+rVV10 single point with band energies (12 atoms, 60 k-points, bands at 1 k-point): 21 s on 4 vCPUs (Intel Xeon).", "BoltzTraP2, band interpolation and Boltzmann transport (12 atoms, 9 bands, 530 irreducible k-points): 8 s on 4 vCPUs (AMD EPYC).", "Together these used 43 vCPU-minutes."]}}